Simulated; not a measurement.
{"formula": "CrNi3Sb4", "space_group": "P-3m1", "property": "optical response and colour of a metal", "method": {"name": "r²SCAN", "program": "dft", "known_error": "In our tests on 21 metals, its reflectance near 633 nm missed the measured one by 4 percentage points in the median, but by 19 to 28 in copper, TiN and AuAl₂, and in an earlier test by 38 in VN."}, "notes": ["The spectrum is that of independent particles, without local fields or spin–orbit coupling. The free electrons' damping isn't calculated, but taken as 0.1 eV. The transitions between bands are smeared by 0.1 eV, and their lifetimes, which would smooth peaks and dips, are left out.", "A reflectance is a flat surface's at normal incidence, and the colour is that of its mirror reflection in daylight. They and ε are means over polarisations. The film is free-standing and has that mean ε, and the sunlight is AM1.5G. The sphere is far smaller than the wavelength, and a value for a range is a mean over photon energy. The dip is the lowest clear local minimum from 390 to 750 nm, and its place is only rough.", "These are the figures of the magnetic order that is given, and can change much with that order. The plasma energy and colour can be far off if the moments are false.", "The lowest plasmon is taken as the first energy at which ε₁ rises through zero with an ε₂ under 2, or under 5 if that zero is sharp. The strongest peak of energy loss can lie far higher. Over 8 eV ε₁ often grazes zero, so the plasmon can be many eV wide, and another zero could have counted. Its energy hasn't been tested against measurement.", "The remaining notes are on the crystal's structure and ground state.", "r²SCAN puts the magnetic metals Cr, Fe and Co too low in energy beside many of their compounds, so one that has been made can seem unstable, most of all where that element is among its competing phases.", "r²SCAN can give a metal moments that are too large, or that the real one lacks, and can choose the wrong order."], "caution": "The crystal's structure or ground state is in some doubt; see the notes after the results.", "structure": {"cell": {"a": 3.979, "c": 10.576}, "sites": [["Cr", "1a", 0, 0, 0], ["Ni", "1b", 0, 0, 0.5], ["Ni", "2c", 0, 0, 0.2572], ["Sb", "2d", "1/3", "2/3", 0.1457], ["Sb", "2d", "1/3", "2/3", 0.6199]], "relaxed_in": "r²SCAN", "starting_structure": "a calculated one from the Materials Project"}, "values": {"unscreened_plasma_energy_of_free_electrons_eV": 4.8, "least_unscreened_plasma_energy_over_polarisations_eV": 3.94, "polarisation_of_plasmon_and_onset": "across c", "lowest_plasmon_eV": 16.94, "interband_onset_eV": null, "reflectance_percent": {"450 nm": 43, "550 nm": 50, "633 nm": 56, "650 nm": 56}, "permittivity_at_633_nm": {"ε1": -3.8, "ε2": 18}, "dip_in_reflectance": {"wavelength_nm": 460, "reflectance_percent": 43}, "interband_ε2": {"0.5 eV": 72, "0.75 eV": 42, "1 eV": 30, "1.25 eV": 25, "1.5 eV": 21, "2 eV": 17, "3 eV": 14, "5 eV": 8.4}, "plasmonic_quality_−ε1/ε2_at_633_nm": 0.21, "colour_CIELAB": {"L*": 76, "a*": 3, "b*": 7, "C*": 8}, "sunlight_absorbed_by_an_opaque_piece_percent": 40, "daylight_through_a_10_nm_film_percent": 30, "width_of_hyperbolic_range_eV": 0.0, "absorption_of_a_small_sphere_in_water_um2_per_um3": {"400 to 700 nm": 17, "700 to 1350 nm": 5.8}, "mean_interband_ε2_from_800_to_2500_nm": 35}, "ground_state": {"method": "r²SCAN", "program": "dft", "energy_above_hull_meV_per_atom": 21, "magnetic_order": "ferromagnetic", "kind_of_order_is_decided_in_this_method": false}, "notes_on_the_results": {"notes": ["The free electrons' plasma energy is 4.80 eV (5.2 across c and 3.9 along c). The plasmon is given for light polarised across c, where the crystal conducts best. That polarisation's ε₁ first rises through zero at 2.71 eV, but with an ε₂ of 14 that is too damped to count as a plasmon. The lowest zero that is sharp, or has little loss, is the plasmon at 16.94 eV.", "Up to 8 eV, the mean ε₂ of the transitions between bands has a local peak of 17 at 3.5 eV. For light polarised across c, the ε₂ of the transitions between bands is already over 1 at 0.3 eV, the lowest energy that is looked at, so no onset is given. A clear window, in which it stays under 1 just above the plasmon, is looked for only where the plasmon lies under 5 eV.", "At 633 nm, depending on the polarisation, it reflects 57% across c and 54% along c, a contrast of 4 points by the unrounded values.", "The absorption of a small sphere of it in water has no strong, clear peak between 0.5 and 5 eV, but rises to 64 μm² per μm³ by 5 eV. The sphere's plasmon needs ε₁ near −3.5 and a small ε₂.", "From 2.31 eV to 2.71 eV, ε₁ is negative for one polarisation and positive for another, and that is the widest of several such stretches. But to count as hyperbolic it has to be larger in size than ε₂ in both, and no such range is 0.05 eV wide. Within that stretch it comes nearest at 2.37 eV, where ε is −1.6 + 15i across c and 1.1 + 9.4i along c.", "The remaining notes are on the crystal's structure and ground state.", "The magnetic order is undecided, since the lowest states are too close to rank with confidence."]}, "run_times": {"this_property": ["r²SCAN single point with independent-particle optics (8 atoms, 882 k-points, 131 bands, k·p interpolation between the k-points, spin-polarised): 81 s on 16 vCPUs (AMD EPYC)."]}}